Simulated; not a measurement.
{"formula": "K3Pa2NpN6", "space_group": "C2/m", "property": "Bader charges", "method": {"name": "r²SCAN, with Bader's analysis of the density", "program": "our DFT code", "known_error": "In our tests on over 100 crystals, our DFT code's and VASP's mean charges of an element differed by 0.01 e in the median, and by about 0.3 e at most, in perchlorates, where our DFT code's match a calculation with all the electrons."}, "notes": ["A Bader charge is not an oxidation state: in a salt it's usually smaller, and in an alloy it also counts how the atoms share the space.", "Our own script averages the atoms' charges, and gives any maximum of the density on a bond between two like atoms of a non-metal or metalloid to those atoms.", "The values leave out spin–orbit coupling.", "The remaining notes are on the crystal's structure and ground state.", "Few compounds of Pa have been made, so a missing competing phase is likelier than usual.", "A partly filled 5f shell has several states in r²SCAN, and a calculation can end in one that is up to 0.1 eV per atom above the lowest, with another gap and another ranking of the magnetic orders.", "The ground state's moments on neptunium are the spins alone, without the orbital moments that spin–orbit coupling brings. The real moments on neptunium, and their order, may be quite different, or they may vanish.", "r²SCAN puts the filled 5f levels of neptunium too high and the empty ones too low, so the real gap may be much wider than r²SCAN's.", "With spin–orbit coupling a gap in r²SCAN is usually too narrow, so it needn't be nearer the real one than the gap without.", "r²SCAN can choose the wrong magnetic order, or give one to a crystal that really has none."], "structure": {"cell": {"a": 6.245, "b": 10.654, "c": 6.729, "beta": 108.8}, "sites": [["K", "2a", 0, 0, 0], ["K", "4g", 0, 0.3356, 0], ["Pa", "4h", 0, 0.1652, 0.5], ["Np", "2d", 0, 0.5, 0.5], ["N", "4i", 0.2142, 0, 0.6643], ["N", "8j", 0.2147, 0.3373, 0.659]], "relaxed_in": "r²SCAN", "starting_structure": "a calculated one from the Alexandria database"}, "values": {"mean_charges_e": {"K": 0.77, "Pa": 2.51, "Np": 2.23, "N": -1.59}, "mean_basin_volumes_Å3": {"K": 20.0, "Pa": 17.7, "Np": 17.0, "N": 16.6}}, "ground_state": {"method": "r²SCAN", "program": "our DFT code", "energy_above_hull_meV_per_atom": 27, "magnetic_order": "antiferromagnetic"}, "run_times": {"this_property": ["Our DFT code, r²SCAN single point with Bader charges (24 atoms, 90 k-points, spin-polarised): 2.2 min on 16 vCPUs (Intel Xeon)."]}}